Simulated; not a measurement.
{"formula": "Be0.25Zn0.75SiN2", "space_group": "Pna2_1", "property": "random alloy", "of": {"alloy": "Be1-xZnxSiN2", "x": 0.75}, "method": {"name": "r²SCAN on a special quasirandom cell of 128 atoms, at 0 K and without the entropy of mixing; the gap is HSE06's without spin–orbit coupling, self-consistent on one k-point, plus what a dense mesh adds in the end members, and with degenerate band edges averaged", "program": "The DFT code, and icet 4.0 for the arrangement", "known_error": "In our tests on crystals other than halides to which it gave 4 to 6 eV, HSE06 missed 14 measured band gaps by 0.4 eV on average, nearly always too narrow, and 28 edges of absorption by as much, either way; in 15 alloys, mostly of tetrahedral semiconductors, its bowing was 0.2 eV off on average."}, "notes": ["The distances are means over each shared site's 4 nearest atoms.", "The formation energy is relative to hcp Zn, hcp Be, diamond Si and N₂ molecules.", "Coordinates of k are in the reciprocal axes of the conventional cell."], "structure": {"cell": {"a": 5.18, "b": 6.128, "c": 4.942}, "sites": [[{"Be": 0.25, "Zn": 0.75}, "4a", 0.0846, 0.125, 0], ["Si", "4a", 0.0753, 0.6252, 0.001], ["N", "4a", 0.1031, 0.1468, 0.3995], ["N", "4a", 0.0612, 0.6045, 0.3534]], "relaxed_in": "r²SCAN", "starting_structure": "one between the relaxed BeSiN2 and ZnSiN2, both begun in the structure of BeSiN2, which is a measured one from the Crystallography Open Database"}, "values": {"band_gap_eV": 5.39, "band_gap_with_spin_orbit_eV": 5.39, "gap_type": "indirect", "valence_top_at": "zone-boundary point k = (0, 0.5, 0.5)", "conduction_bottom_at": "Γ", "least_direct_gap_eV": 5.63, "bowing_at_this_x_eV": 1.5, "end_members_gaps_in_this_structure_eV": {"BeSiN2": 6.5, "ZnSiN2": 4.86}, "mixing_energy_meV_per_atom": 30.2, "interaction_parameter_eV_per_shared_site": 0.645, "formation_energy_eV_per_atom": -1.045, "density_g_per_cm3": 4.55, "volume_Å3_per_atom": 9.8, "volume_above_vegards_law_percent": 0.4, "mean_nearest_neighbour_distances_Å": {"Be–N": 1.85, "Zn–N": 2.02}}, "ground_state": {"method": "r²SCAN", "program": "dft", "energy_above_hull_meV_per_atom": 30}, "notes_on_the_results": {"notes": ["The bowing is of the gap from zone-boundary point k = (0, 0.5, 0.5) to Γ, which is 8.11 eV in BeSiN2 and 4.86 in ZnSiN2.", "The structure is the supercell's average, in BeSiN2's symmetry, and the atoms lie up to 0.18 Å from its sites. A learned potential took the relaxation's first steps, and DFT finished it."]}, "run_times": {"this_property": ["r²SCAN single point, 2 runs (16 atoms): 6 s (72 k-points, spin-polarised) and 8 s (300 k-points) on 4 vCPUs (AMD EPYC).", "r²SCAN relaxation (16 atoms, 72 k-points, 5 steps): 6 s on 4 vCPUs (AMD EPYC).", "r²SCAN single point with band energies, 3 runs (16 atoms, 72 k-points): from 4 s (bands at 7 k-points) to 9 s (bands at 95 k-points) on 4 vCPUs (AMD EPYC), summing to 19 s.", "The learned potential PET-MAD, first guess at the structure, which DFT may not use (16 atoms): 13 s on 4 vCPUs (AMD EPYC).", "r²SCAN single point, 5 runs (16 atoms): from 7 s (64 k-points) to 21 s (240 k-points) on 4 vCPUs (AMD EPYC), summing to 78 s.", "r²SCAN relaxation, 2 runs (16 atoms): 12 s (36 k-points, 6 steps) and 15 s (72 k-points, 4 steps) on 4 vCPUs (AMD EPYC).", "r²SCAN relaxation (128 atoms, 2×2×2 k-mesh, 4 steps): 43 s on 16 vCPUs (AMD EPYC).", "r²SCAN single point with band energies, 2 runs: 6 s (16 atoms, 72 k-points, bands at 93 k-points) and 18 s (128 atoms, 1 k-point, bands at 7 k-points) on 16 vCPUs (AMD EPYC).", "r²SCAN single point with band energies, 5 runs (16 atoms): from 6 s (8 k-points, bands at 7 k-points) to 13 s (72 k-points, bands at 17 k-points) on 4 vCPUs (AMD EPYC), summing to 47 s.", "The learned potential PET-MAD, relaxations of the shaken end members, with the choice of their supercell (128 atoms): 48 s on 4 vCPUs (AMD EPYC).", "HSE06 single point with band energies, 4 runs (16 atoms, bands at 7 k-points): from 11 s to 21 s (both of those: 8 k-points) on 16 vCPUs (AMD EPYC), summing to 61 s.", "icet and the learned potential PET-MAD, search for a special quasirandom structure, and its relaxation to start DFT from (128 atoms): 65 s on 4 vCPUs (AMD EPYC).", "r²SCAN+SOC single point with band energies, 2 runs (16 atoms, 8 k-points, bands at 7 k-points): 11 to 13 s each on 4 vCPUs (AMD EPYC).", "HSE06 single point with unfolded bands (128 atoms, 1 k-point, bands at 6 k-points): 27 min on 16 vCPUs (AMD EPYC).", "Together these used 8.0 vCPU-hours.", "Its runs, timed or not, include those on its pure end members."]}}